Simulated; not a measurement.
{"formula": "SmTbO2Te", "space_group": "I4mm", "property": "relaxed structure and formation energy", "method": {"name": "r²SCAN", "program": "our DFT code", "known_error": "On compounds of trivalent lanthanides with 4f in the core in our tests, it missed measured volumes by 1.5% and five formation enthalpies by 0.1 eV per atom on average. Its competing phases and elements may have used any of our builds. Put on one zero, their energies agreed within 0.13 meV per atom in nine of ten, but about one magnetic run in fifty ended in another state."}, "notes": ["A learned potential took the relaxation's first steps, and DFT finished it. No distortion of lower symmetry was looked for, except any that an order of spins or orbitals brings, so the crystal may be unstable against one.", "The values with spin–orbit coupling rest on a further run, with no atom moved. All the others leave it out. In our tests on six compounds, our DFT code and VASP differed by 0.01 eV per atom on average in the coupling's effect on the formation energy.", "The hull is built from a list of measured and predicted phases of these elements, in the same method. Most of those were relaxed by a learned potential and then loosely by DFT, which in a few left the potential's cell as it was.", "Our list of phases has no other structure of this formula, so none was compared.", "Sm and Tb are calculated as trivalent, with their 4f electrons held in the core, so those moments and levels are left out. Their PAW files are pslibrary's, regenerated with an added f projector that was set by agreement with VASP.", "The gap in r²SCAN is typically 20 to 30% too narrow, by our tests.", "Its values with spin–orbit coupling are our DFT code's without it, plus the changes that VASP finds in r²SCAN, since our DFT code can't add it with our PAW files that hold 4f electrons in the core."], "structure": {"cell": {"a": 3.967, "c": 12.631}, "sites": [["Sm", "2a", 0, 0, 0], ["Tb", "2a", 0, 0, 0.3233], ["O", "4b", 0, 0.5, 0.4079], ["Te", "2a", 0, 0, 0.661]], "relaxed_in": "r²SCAN", "before_relaxation": {"source": "a calculated one from the Open Quantum Materials Database", "space_group": "I4mm", "cell": {"a": 3.962, "c": 12.595}, "sites": [["Sm", "2a", 0, 0, 0], ["Tb", "2a", 0, 0, 0.3217], ["O", "4b", 0, 0.5, 0.4071], ["Te", "2a", 0, 0, 0.6601]]}}, "values": {"formation_energy_eV_per_atom": -3.254, "energy_above_hull_meV_per_atom": 2, "band_gap_eV": 1.68, "gap_is_direct": false, "least_direct_gap_eV": 2.68, "density_g_per_cm3": 7.83, "volume_Å3_per_atom": 19.88, "magnetic_order_without_4f_moments": "none", "formation_energy_with_spin_orbit_eV_per_atom": -3.241, "band_gap_with_spin_orbit_eV": 1.64, "least_direct_gap_with_spin_orbit_eV": 2.4, "dimensions_of_bonding": 3, "is_polar": true, "nearest_neighbours_Å": {"Tb–O": 2.25, "Sm–O": 2.3, "Sm–Te": 3.46}, "neighbours": {"Sm": "4 O at 2.30 Å and 4 Te at 3.46 Å [SmO₄Te₄ square antiprism]", "Tb": "4 O at 2.25 Å and 4 Te at 3.47 Å [TbO₄Te₄ square antiprism]", "O": "2 Tb at 2.25 Å and 2 Sm at 2.30 Å", "Te": "4 Sm at 3.46 Å and 4 Tb at 3.47 Å"}, "shortest_distances_of_other_pairs_Å": {"Sm–Tb": 3.58, "Sm–Sm": 3.97, "Tb–Tb": 3.97}, "lowest_mixture_of_other_formulas": [{"formula": "Sm2O2Te", "space_group": "I4/mmm", "share_of_atoms": 0.5, "formation_energy_eV_per_atom": -3.227, "structure_is_from": "the Materials Project"}, {"formula": "Tb2O2Te", "space_group": "I4/mmm", "share_of_atoms": 0.5, "formation_energy_eV_per_atom": -3.285, "structure_is_from": "the Materials Project"}], "energy_above_that_mixture_meV_per_atom": 2}, "notes_on_the_results": {"notes": ["Through its 4 O and 4 Te, Sm shares faces with 4 Sm and 1 Tb, edges with 8 Tb, and corners with 4 Sm and 4 Tb. Through its 4 O and 4 Te, Tb shares faces with 1 Sm and 4 Tb, edges with 8 Sm, and corners with 4 Sm and 4 Tb.", "The formation energy is relative to rhombohedral Sm, hcp Tb (taken without spin, though weak 5d moments would lower that metal by about 20 meV per atom in r²SCAN with 4f frozen), O₂ molecules and trigonal Te.", "Holding 4f in the core leaves false steps in formation energy from one lanthanide to the next. In our tests against measurement, and relative to La₂O₃, the sesquioxides in plain r²SCAN are bound too weakly by 0.4 eV for each Pr, 0.25 for Nd and 0.1 for Sm, and too strongly by up to 0.1 for Tb to Er and 0.2 for Tm. Gd's and Lu's, with 4f in the valence, are 0.15 and 0.2 too weak on that scale. The steps are smaller in alloys. The energy above the hull mostly cancels these steps. A frozen 4f shell overstates the lanthanides' contraction. In our r²SCAN tests against measured cells, insulators' volumes were typically 2% too large with Pr or Nd and 1 to 2% too small with Dy to Tm, against 0.5% too large with Y, La or Lu. Sm's empty 4f level may really lie below the conduction band, and narrow the gap. Tb's filled 4f level can really lie above the anions' bands, and narrow the gap greatly. Tb₂O₃'s measured optical gap is 3.8 eV (quoted by Gillen et al., arXiv:1208.0503), while in our test HSE06 gave 5.1 with Tb's 4f shell frozen.", "No moments survive from a start with parallel spins.", "The band gap is indirect, from a point near k = (0.41, 0, 0) to the zone-boundary point k = (0.5, 0.5, 0). The least direct gap lies at the zone-boundary point k = (0, 0, 1). Here k is in the reciprocal axes of the conventional cell.", "In VASP's r²SCAN, the gap with spin–orbit coupling is 1.64 eV, against 1.68 eV without it."]}, "run_times": {"relaxation_and_ground_state": ["The learned potential PET-OMat, first guess at the structure, which DFT may not use (5 atoms): 10 s on 4 vCPUs (AMD EPYC).", "Our DFT code, r²SCAN single point, 2 runs (5 atoms): 11 s (400 k-points) and 14 s (100 k-points, spin-polarised) on 4 vCPUs (Intel Xeon).", "Our DFT code, r²SCAN relaxation (5 atoms, 100 k-points, 6 steps): 17 s on 4 vCPUs (Intel Xeon).", "Our DFT code, r²SCAN single point with band energies, 2 runs (5 atoms, 100 k-points): 12 s (bands at 20 k-points) and 13 s (bands at 61 k-points) on 4 vCPUs (Intel Xeon)."]}}